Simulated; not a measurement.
{"formula": "Ti5Bi", "space_group": "Cmmm", "property": "Bader charges", "method": {"name": "r²SCAN, with Bader's analysis of an all-electron density by linearised augmented plane waves (LAPW), on the structure that was relaxed by PAW", "program": "The DFT code, after a first analysis in the DFT code", "known_error": "LAPW is used since a first analysis by PAW showed a very flat density between the atoms. There a small change of the density can create, remove or multiply the electrons outside the atoms, and the DFT code warns that even a small error or strain can change an atom's charge by over 1 e. We give no figure for LAPW's own error, and these values are for one functional, one volume and one k-mesh, and for its default basis. A larger basis can still change or remove a faint maximum."}, "notes": ["Sites are numbered by element in the order of the structure's list, and are given only where an element's atoms differ by 0.05 e or more.", "A Bader charge is not an oxidation state: in a salt it's usually smaller, and in an alloy it also counts how the atoms share the space.", "Our own script averages the atoms' charges, and gives any maximum of the density on a bond between two like atoms of a non-metal or metalloid to those atoms.", "Electrons between the atoms, as in an electride, count as an atom's unless the density has a maximum there.", "The values leave out spin–orbit coupling.", "The remaining notes are on the crystal's structure and ground state.", "r²SCAN can give a metal moments that are too large, or that the real one lacks, and can choose the wrong order."], "values": {"mean_charges_e": {"Ti": 0.42, "Bi": -1.62}, "charges_of_unlike_sites_e": {"Ti1": 0.55, "Ti2": 0.39, "Ti3": 0.38}, "mean_basin_volumes_Å3": {"Ti": 15.6, "Bi": 31.2}, "electrons_outside_the_atoms_per_formula_unit": 0.47}, "structure": {"cell": {"a": 4.15, "b": 13.269, "c": 4.045}, "sites": [["Ti", "2a", 0, 0, 0], ["Ti", "4i", 0, 0.3243, 0], ["Ti", "4j", 0, 0.1764, 0.5], ["Bi", "2c", 0.5, 0, 0.5]], "relaxed_in": "r²SCAN", "starting_structure": "a calculated one from the Alexandria database"}, "ground_state": {"method": "r²SCAN", "program": "dft", "energy_above_hull_meV_per_atom": 19, "magnetic_order": "antiferromagnetic"}, "notes_on_the_results": {"notes": ["The density has maxima away from the nuclei, whose 0.47 electrons per formula unit belong to no atom.", "Those maxima are faint: on the way to a nearby nucleus the density falls by at most 0.29%. The charges of a formula unit's atoms add up to the electrons outside the atoms, and so depend on them too.", "Without the faint maxima, the charge of one of Ti's sites would be about 0.12 e lower, by a rough estimate that shares each maximum equally among its nearest atoms.", "No other run in this record confirms LAPW's figures.", "The LAPW run was spin-polarised, and its cell of 12 atoms ended with an absolute magnetisation of 4.27 μB, for the first analysis's 4.22."]}, "run_times": {"this_property": ["r²SCAN single point with Bader charges (12 atoms, 360 k-points, spin-polarised): 50 s on 16 vCPUs (AMD EPYC).", "r²SCAN all-electron LAPW single point with Bader charges (12 atoms, 360 k-points, spin-polarised): 10 min on 4 vCPUs (Intel Xeon).", "Together these used 54 vCPU-minutes."]}}